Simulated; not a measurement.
{"formula": "FeSb3(PO4)6", "space_group": "R3", "property": "infrared spectrum", "method": {"name": "r²SCAN+U (U = 2.5 eV on Fe), from the harmonic vibrations at Γ and the Born charges, with those charges from Berry phases, and with the electronic permittivity in HSE06", "program": "dft", "known_error": "In our tests of r²SCAN on 200 measured infrared and Raman lines of 41 crystals, half of the frequencies were within 1.6% and nine in ten within 7%, soft ones worst, but no intensity was compared with a measurement; none of those tests was on a magnet."}, "notes": ["In our tests HSE06's electronic permittivity was 5% below the measured one in MnO, and 7 to 25% below PBEsol+U's in four oxides.", "By symmetry, the optical modes are 33A + 33E, seen in both Raman and infrared spectra.", "Only a few kinds of bond are examined in naming a mode's motion, so it may also stretch others.", "The lines are at their harmonic, transverse frequencies. Stability away from Γ wasn't calculated. Intensities are areas, averaged over directions and for a mole of the formula as it's written. A relative one has the largest as 100. Brackets give the direction of the field that is absorbed. Only the main shares of the kinetic energy are given.", "The values leave out spin–orbit coupling.", "The remaining notes are on the crystal's structure and ground state.", "In our tests on oxides, the gap in r²SCAN with a U missed measured ones by 0.5 eV on average, and was about as often too wide as too narrow.", "r²SCAN+U can choose the wrong magnetic order, or give one to a crystal that really has none."], "caution": "The crystal's structure or ground state is in some doubt; see the notes after the results.", "structure": {"cell": {"a": 8.322, "c": 22.278}, "sites": [["Fe", "3a", 0, 0, 0.0038], ["Sb", "3a", 0, 0, 0.2145], ["Sb", "3a", 0, 0, 0.5002], ["Sb", "3a", 0, 0, 0.7094], ["P", "9b", 0.0027, 0.2859, 0.1059], ["P", "9b", -0.002, 0.7128, 0.6087], ["O", "9b", 0.0808, 0.2189, 0.7601], ["O", "9b", 0.0805, 0.2206, 0.0576], ["O", "9b", -0.007, 0.8014, 0.5484], ["O", "9b", -0.0236, 0.8061, 0.2691], ["O", "9b", 0.1445, 0.46, 0.8337], ["O", "9b", 0.1991, 0.7534, 0.3251], ["O", "9b", 0.1898, 0.7521, 0.6222], ["O", "9b", 0.1297, 0.4972, 0.1153]], "relaxed_in": "r²SCAN+U (U = 2.5 eV on Fe)", "starting_structure": "a calculated one from the Materials Project"}, "values": {"infrared_active_lines": 66, "strongest_line_cm-1": 1016, "its_intensity_km_per_mol": 5825, "total_intensity_km_per_mol": 31204, "highest_polar_longitudinal_frequency_cm-1": 1284, "lines": [{"frequency_cm-1": 76, "symmetry": "E (⊥ c)", "relative_intensity": 0, "raman_active": true, "kinetic_energy": "O 86%", "motion": "turns PO₄ groups"}, {"frequency_cm-1": 108, "symmetry": "E (⊥ c)", "relative_intensity": 0, "raman_active": true, "kinetic_energy": "O 79%", "motion": "turns PO₄ groups"}, {"frequency_cm-1": 123, "symmetry": "A (∥ c)", "relative_intensity": 0, "raman_active": true, "kinetic_energy": "O 65%, Sb 18%, Fe 16%", "motion": "turns PO₄ groups"}, {"frequency_cm-1": 129, "symmetry": "E (⊥ c)", "relative_intensity": 0, "raman_active": true, "kinetic_energy": "O 63%, Sb 19%, P 16%"}, {"frequency_cm-1": 139, "symmetry": "A (∥ c)", "relative_intensity": 0, "raman_active": true, "kinetic_energy": "O 74%, Sb 21%", "motion": "turns PO₄ groups"}, {"frequency_cm-1": 153, "symmetry": "A (∥ c)", "relative_intensity": 0, "raman_active": true, "kinetic_energy": "Sb 45%, O 39%, P 16%"}, {"frequency_cm-1": 155, "symmetry": "E (⊥ c)", "relative_intensity": 0, "raman_active": true, "kinetic_energy": "O 59%, Sb 21%"}, {"frequency_cm-1": 164, "symmetry": "A (∥ c)", "relative_intensity": 2, "raman_active": true, "kinetic_energy": "O 60%, P 25%", "motion": "shifts PO₄ groups"}, {"frequency_cm-1": 167, "symmetry": "E (⊥ c)", "relative_intensity": 1, "raman_active": true, "kinetic_energy": "O 49%, Sb 32%"}, {"frequency_cm-1": 180, "symmetry": "E (⊥ c)", "relative_intensity": 0, "raman_active": true, "kinetic_energy": "O 43%, Sb 28%, Fe 18%"}, {"frequency_cm-1": 185, "symmetry": "A (∥ c)", "relative_intensity": 0, "raman_active": true, "kinetic_energy": "O 55%, P 27%", "motion": "shifts PO₄ groups"}, {"frequency_cm-1": 196, "symmetry": "A (∥ c)", "relative_intensity": 0, "raman_active": true, "kinetic_energy": "O 86%", "motion": "turns PO₄ groups"}, {"frequency_cm-1": 203, "symmetry": "E (⊥ c)", "relative_intensity": 7, "raman_active": true, "kinetic_energy": "O 81%", "motion": "turns PO₄ groups"}, {"frequency_cm-1": 216, "symmetry": "A (∥ c)", "relative_intensity": 0, "raman_active": true, "kinetic_energy": "O 84%", "motion": "turns PO₄ groups"}, {"frequency_cm-1": 218, "symmetry": "E (⊥ c)", "relative_intensity": 0, "raman_active": true, "kinetic_energy": "O 78%"}, {"frequency_cm-1": 242, "symmetry": "A (∥ c)", "relative_intensity": 7, "raman_active": true, "kinetic_energy": "O 81%", "motion": "turns PO₄ groups"}, {"frequency_cm-1": 247, "symmetry": "A (∥ c)", "relative_intensity": 3, "raman_active": true, "kinetic_energy": "O 83%"}, {"frequency_cm-1": 248, "symmetry": "E (⊥ c)", "relative_intensity": 13, "raman_active": true, "kinetic_energy": "O 82%"}, {"frequency_cm-1": 256, "symmetry": "E (⊥ c)", "relative_intensity": 3, "raman_active": true, "kinetic_energy": "O 57%, Sb 26%"}, {"frequency_cm-1": 261, "symmetry": "A (∥ c)", "relative_intensity": 0, "raman_active": true, "kinetic_energy": "O 64%, Sb 20%"}, {"frequency_cm-1": 270, "symmetry": "A (∥ c)", "relative_intensity": 4, "raman_active": true, "kinetic_energy": "O 52%, Fe 23%, Sb 22%"}, {"frequency_cm-1": 297, "symmetry": "E (⊥ c)", "relative_intensity": 1, "raman_active": true, "kinetic_energy": "O 74%, P 15%"}, {"frequency_cm-1": 304, "symmetry": "A (∥ c)", "relative_intensity": 0, "raman_active": true, "kinetic_energy": "O 74%, P 17%", "motion": "shifts PO₄ groups"}, {"frequency_cm-1": 306, "symmetry": "E (⊥ c)", "relative_intensity": 6, "raman_active": true, "kinetic_energy": "O 66%, Fe 17%"}, {"frequency_cm-1": 322, "symmetry": "A (∥ c)", "relative_intensity": 2, "raman_active": true, "kinetic_energy": "O 71%"}, {"frequency_cm-1": 327, "symmetry": "E (⊥ c)", "relative_intensity": 2, "raman_active": true, "kinetic_energy": "O 85%"}, {"frequency_cm-1": 353, "symmetry": "E (⊥ c)", "relative_intensity": 28, "raman_active": true, "kinetic_energy": "O 71%, Sb 21%"}, {"frequency_cm-1": 355, "symmetry": "A (∥ c)", "relative_intensity": 0, "raman_active": true, "kinetic_energy": "O 83%, P 17%"}, {"frequency_cm-1": 375, "symmetry": "A (∥ c)", "relative_intensity": 12, "raman_active": true, "kinetic_energy": "O 80%"}, {"frequency_cm-1": 378, "symmetry": "E (⊥ c)", "relative_intensity": 0, "raman_active": true, "kinetic_energy": "O 76%"}, {"frequency_cm-1": 401, "symmetry": "E (⊥ c)", "relative_intensity": 9, "raman_active": true, "kinetic_energy": "O 90%", "motion": "bends PO₄ groups"}, {"frequency_cm-1": 415, "symmetry": "E (⊥ c)", "relative_intensity": 0, "raman_active": true, "kinetic_energy": "O 92%", "motion": "bends PO₄ groups"}, {"frequency_cm-1": 428, "symmetry": "E (⊥ c)", "relative_intensity": 1, "raman_active": true, "kinetic_energy": "O 92%", "motion": "bends PO₄ groups"}, {"frequency_cm-1": 431, "symmetry": "A (∥ c)", "relative_intensity": 0, "raman_active": true, "kinetic_energy": "O 98%", "motion": "bends PO₄ groups"}, {"frequency_cm-1": 447, "symmetry": "A (∥ c)", "relative_intensity": 2, "raman_active": true, "kinetic_energy": "O 88%", "motion": "bends PO₄ groups"}, {"frequency_cm-1": 447, "symmetry": "E (⊥ c)", "relative_intensity": 0, "raman_active": true, "kinetic_energy": "O 92%", "motion": "bends PO₄ groups"}, {"frequency_cm-1": 449, "symmetry": "A (∥ c)", "relative_intensity": 1, "raman_active": true, "kinetic_energy": "O 89%", "motion": "bends PO₄ groups"}, {"frequency_cm-1": 453, "symmetry": "A (∥ c)", "relative_intensity": 2, "raman_active": true, "kinetic_energy": "O 86%", "motion": "bends PO₄ groups"}, {"frequency_cm-1": 539, "symmetry": "E (⊥ c)", "relative_intensity": 3, "raman_active": true, "kinetic_energy": "O 61%, P 36%", "motion": "bends PO₄ groups"}, {"frequency_cm-1": 551, "symmetry": "A (∥ c)", "relative_intensity": 0, "raman_active": true, "kinetic_energy": "O 54%, P 39%", "motion": "bends PO₄ groups"}, {"frequency_cm-1": 557, "symmetry": "A (∥ c)", "relative_intensity": 0, "raman_active": true, "kinetic_energy": "O 66%, P 33%", "motion": "bends PO₄ groups"}, {"frequency_cm-1": 557, "symmetry": "E (⊥ c)", "relative_intensity": 0, "raman_active": true, "kinetic_energy": "O 58%, P 40%", "motion": "bends PO₄ groups"}, {"frequency_cm-1": 577, "symmetry": "A (∥ c)", "relative_intensity": 0, "raman_active": true, "kinetic_energy": "O 59%, P 40%", "motion": "bends PO₄ groups"}, {"frequency_cm-1": 580, "symmetry": "E (⊥ c)", "relative_intensity": 7, "raman_active": true, "kinetic_energy": "O 63%, P 31%", "motion": "bends PO₄ groups"}, {"frequency_cm-1": 598, "symmetry": "A (∥ c)", "relative_intensity": 0, "raman_active": true, "kinetic_energy": "O 54%, P 36%", "motion": "bends PO₄ groups"}, {"frequency_cm-1": 598, "symmetry": "E (⊥ c)", "relative_intensity": 2, "raman_active": true, "kinetic_energy": "O 55%, P 35%", "motion": "bends PO₄ groups"}, {"frequency_cm-1": 613, "symmetry": "A (∥ c)", "relative_intensity": 7, "raman_active": true, "kinetic_energy": "O 60%, P 39%", "motion": "bends PO₄ groups"}, {"frequency_cm-1": 629, "symmetry": "E (⊥ c)", "relative_intensity": 0, "raman_active": true, "kinetic_energy": "O 60%, P 36%", "motion": "bends PO₄ groups"}, {"frequency_cm-1": 650, "symmetry": "E (⊥ c)", "relative_intensity": 3, "raman_active": true, "kinetic_energy": "O 60%, P 33%", "motion": "bends PO₄ groups"}, {"frequency_cm-1": 662, "symmetry": "A (∥ c)", "relative_intensity": 0, "raman_active": true, "kinetic_energy": "O 59%, P 32%", "motion": "bends PO₄ groups"}, {"frequency_cm-1": 944, "symmetry": "E (⊥ c)", "relative_intensity": 2, "raman_active": true, "kinetic_energy": "O 67%, P 33%", "motion": "stretches P–O antisymmetrically"}, {"frequency_cm-1": 982, "symmetry": "E (⊥ c)", "relative_intensity": 44, "raman_active": true, "kinetic_energy": "O 69%, P 31%", "motion": "stretches P–O antisymmetrically"}, {"frequency_cm-1": 991, "symmetry": "A (∥ c)", "relative_intensity": 67, "raman_active": true, "kinetic_energy": "O 70%, P 30%", "motion": "stretches P–O antisymmetrically"}, {"frequency_cm-1": 999, "symmetry": "E (⊥ c)", "relative_intensity": 23, "raman_active": true, "kinetic_energy": "O 71%, P 29%", "motion": "stretches P–O antisymmetrically"}, {"frequency_cm-1": 1016, "symmetry": "E (⊥ c)", "relative_intensity": 100, "raman_active": true, "kinetic_energy": "O 73%, P 27%", "motion": "stretches P–O antisymmetrically"}, {"frequency_cm-1": 1034, "symmetry": "A (∥ c)", "relative_intensity": 2, "raman_active": true, "kinetic_energy": "O 70%, P 30%", "motion": "stretches P–O antisymmetrically"}, {"frequency_cm-1": 1051, "symmetry": "E (⊥ c)", "relative_intensity": 9, "raman_active": true, "kinetic_energy": "O 92%", "motion": "stretches P–O"}, {"frequency_cm-1": 1061, "symmetry": "A (∥ c)", "relative_intensity": 14, "raman_active": true, "kinetic_energy": "O 95%", "motion": "stretches P–O"}, {"frequency_cm-1": 1064, "symmetry": "E (⊥ c)", "relative_intensity": 15, "raman_active": true, "kinetic_energy": "O 92%", "motion": "stretches P–O"}, {"frequency_cm-1": 1077, "symmetry": "A (∥ c)", "relative_intensity": 6, "raman_active": true, "kinetic_energy": "O 95%", "motion": "stretches P–O"}, {"frequency_cm-1": 1149, "symmetry": "E (⊥ c)", "relative_intensity": 13, "raman_active": true, "kinetic_energy": "O 63%, P 37%", "motion": "stretches P–O antisymmetrically"}, {"frequency_cm-1": 1158, "symmetry": "A (∥ c)", "relative_intensity": 33, "raman_active": true, "kinetic_energy": "O 63%, P 37%", "motion": "stretches P–O antisymmetrically"}, {"frequency_cm-1": 1163, "symmetry": "E (⊥ c)", "relative_intensity": 64, "raman_active": true, "kinetic_energy": "O 62%, P 38%", "motion": "stretches P–O antisymmetrically"}, {"frequency_cm-1": 1166, "symmetry": "A (∥ c)", "relative_intensity": 6, "raman_active": true, "kinetic_energy": "O 70%, P 30%", "motion": "stretches P–O antisymmetrically"}, {"frequency_cm-1": 1186, "symmetry": "A (∥ c)", "relative_intensity": 0, "raman_active": true, "kinetic_energy": "O 70%, P 30%", "motion": "stretches P–O antisymmetrically"}, {"frequency_cm-1": 1281, "symmetry": "A (∥ c)", "relative_intensity": 0, "raman_active": true, "kinetic_energy": "O 62%, P 38%", "motion": "stretches P–O antisymmetrically"}]}, "ground_state": {"method": "r²SCAN+U", "program": "dft", "energy_above_hull_meV_per_atom": 0, "magnetic_order": "ferromagnetic", "kind_of_order_is_decided_in_this_method": false}, "notes_on_the_results": {"notes": ["The Born charges, as means over directions and each element's atoms, are 3.97 for Fe, 5.15 for Sb, 3.97 for P and −1.80 for O. A line's dipole needn't follow from the mean Born charges, since their principal values run from −3.49 to −0.93 for O.", "The remaining notes are on the crystal's structure and ground state.", "The crystal's relaxation moved far from the starting structure.", "The magnetic order is undecided, since the lowest states are too close to rank with confidence. The spins lie 8.3 Å or more apart and hardly couple, so they would be paramagnetic at all but the lowest temperatures."]}, "run_times": {"this_property": ["r²SCAN+U finite-difference Γ-point phonons with their ground state (34 atoms, 25 k-points, spin-polarised): 29 min on 16 vCPUs (AMD EPYC).", "r²SCAN+U single point with Berry-phase polarisation, 33 runs (34 atoms, 3×3×3 k-mesh, spin-polarised): 59 s to 2.9 min each on 16 vCPUs (AMD EPYC), summing to 66 min.", "r²SCAN+U single point with Berry-phase polarisation, 36 runs (34 atoms, 3×3×3 k-mesh, spin-polarised): 3.6 to 16 min each on 4 vCPUs, summing to 4.3 h.", "HSE06 single point (34 atoms, 9 k-points, spin-polarised): 54 s on 16 vCPUs (AMD EPYC).", "HSE06 DFPT permittivity and Born charges with their ground state (34 atoms, 9 k-points, spin-polarised): 10 min on 32 vCPUs (AMD EPYC).", "Together these used 48 vCPU-hours."]}}